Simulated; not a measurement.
{"formula": "Cs2TcBr4Cl2", "space_group": "C2/m", "property": "band gap", "method": {"name": "HSE06, without phonons or spin–orbit coupling", "program": "dft", "known_error": "In our one test on a magnet of a 4d or 5d metal HSE06's gap was about 2 eV wider than the measured one, and in 44 magnetic insulators of 3d metals it missed by 0.7 eV on average."}, "notes": ["Whether the gap is direct is judged in the zone of the magnetic cell, which is twice as large as the crystal's primitive cell and folds its bands.", "Excitations within a partly filled d shell can absorb light far below this gap.", "The remaining notes are on the crystal's structure and ground state.", "r²SCAN+rVV10 can choose the wrong magnetic order, or give one to a crystal that really has none."], "values": {"band_gap_eV": 2.91, "gap_type": "direct", "least_direct_gap_eV": 2.91}, "structure": {"cell": {"a": 12.708, "b": 7.347, "c": 6.136, "beta": 89.65}, "sites": [["Cs", "4i", 0.3308, 0, 0.2565], ["Tc", "2a", 0, 0, 0], ["Br", "8j", 0.0814, 0.244, 0.2338], ["Cl", "4i", 0.1539, 0, 0.7804]], "relaxed_in": "r²SCAN+rVV10", "starting_structure": "a calculated one from the Alexandria database"}, "ground_state": {"method": "r²SCAN+rVV10", "program": "dft", "energy_above_hull_meV_per_atom": 33, "band_gap_eV": 1.95, "magnetic_order": "antiferromagnetic"}, "run_times": {"this_property": ["HSE06 single point with band energies (18 atoms, 18 k-points, bands at 7 k-points, spin-polarised): 24 s on 32 vCPUs (AMD EPYC)."]}}